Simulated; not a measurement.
{"formula": "TaFeGe", "space_group": "Pnma", "property": "plasma frequency and Fermi velocity", "method": {"name": "r²SCAN", "program": "The DFT code and BoltzTraP2 26.3.1", "known_error": "In our tests on 28 metals, its plasma frequencies missed the measured ones by 13% in the median and were mostly too high, most of all in the magnets Fe and FeSn, at 1.7 and 2.6 times the measured."}, "notes": ["BoltzTraP2 interpolated the bands from 6309 irreducible k-points. The sums over the Fermi surface are at 300 K, without spin–orbit coupling. The plasma frequency is Drude's, unscreened. All electrons are taken to have one mean free path λ, which isn't calculated. Correlations that make electrons heavier are left out.", "These are the figures of the magnetic order that is given, and can change much with that order.", "The remaining notes are on the crystal's structure and ground state.", "r²SCAN can give a metal moments that are too large, or that the real one lacks, and can choose the wrong order."], "structure": {"cell": {"a": 6.414, "b": 3.564, "c": 7.627}, "sites": [["Ta", "4c", 0.0378, 0.25, 0.1627], ["Fe", "4c", 0.1351, 0.25, 0.5616], ["Ge", "4c", 0.2634, 0.25, 0.8643]], "relaxed_in": "r²SCAN", "starting_structure": "a calculated one from the Materials Project"}, "values": {"plasma_frequency_eV": 2.27, "rms_fermi_velocity_1e5_m_per_s": 2.52, "resistivity_times_mean_free_path_1e-16_ohm_m2": 26.0, "lowest_plasma_frequency_eV": 2.13, "highest_plasma_frequency_eV": 2.37, "resistivity_times_mean_free_path_along_best_axis_1e-16_ohm_m2": 23.4, "resistivity_times_mean_free_path_along_worst_axis_1e-16_ohm_m2": 29.7}, "ground_state": {"method": "r²SCAN", "program": "dft", "energy_above_hull_meV_per_atom": 0, "magnetic_order": "antiferromagnetic"}, "notes_on_the_results": {"notes": ["The plasma frequency is 2.37 eV along c, 2.31 along a and 2.13 along b, with a root mean square of 2.27.", "The resistivity times λ is 23.4 × 10⁻¹⁶ Ω m² along c, 25.5 along a and 29.7 along b, with a harmonic mean of 26.0."]}, "run_times": {"this_property": ["r²SCAN single point with band energies, 22 runs (12 atoms, 528 k-points, spin-polarised): from 67 s (bands at 320 k-points) to 2.4 min (bands at 631 k-points) on 16 vCPUs (AMD EPYC), summing to 35 min.", "BoltzTraP2, band interpolation and Boltzmann transport, 4 runs (12 atoms, 12 bands): from 5 s (124 irreducible k-points) to 26 s (2,296 irreducible k-points) on 4 vCPUs (Intel Xeon), summing to 42 s.", "BoltzTraP2, band interpolation and Boltzmann transport (12 atoms, 12 bands, 6,309 irreducible k-points): 1.7 min on 32 vCPUs (Intel Xeon).", "Together these used 10 vCPU-hours."]}}